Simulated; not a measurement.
{"material": "ScGa₃ on AlGaN₂(000-1)", "family": "contacts to nitride semiconductors", "design": {"semiconductor": "AlGaN2", "face": "(000-1)", "contact": "ScGa3"}, "name": "ScGa₃ on AlGaN₂(000-1)", "semiconductor": "AlGaN2", "semiconductor_face": "(000-1)", "contact": "ScGa3", "contact_structure": "relaxed from COD 1523115", "contact_space_group": "Pm-3m", "spin": "none, so any magnetic order is left out", "terminating_element": null, "segregated_element": null, "method": "Periodic cells of alternating semiconductor and contact, each with two interfaces and its own orientation of the contact, which takes the strain. The learned potential PET-MAD chose each cell's endings and arrangement. Our DFT code then relaxed all but the semiconductor's middle in r²SCAN (PAW, 480 eV). A barrier joins r²SCAN's Fermi level to the bulk's HSE06 band edges through the electrostatic potential in that middle, with spin–orbit coupling in the valence edge. It is the named face's, and the interface energy is the mean of that face's and the opposite one's. The interface energy is against the bulk semiconductor and the strained contact, whose strain energy is the learned potential's, at the chemical potentials given, which are in the middle of any range that is left free, and against the pure element for any added atoms. That with no reservoir has each cell at the potentials that favour it least, of those that the two crystals allow with the difference between the two mixed elements held as given. A relaxation has settled once its forces are under 0.12 eV/Å and the next step promises under 0.03 eV, or once they are under 0.35 eV/Å and two steps have gained under 0.03 eV.", "check_against_measurements": {"summary": "This method failed its comparison with measurements on such contacts. Against published electron barriers of 13 contacts on GaN and AlN, it was 1.16 eV off (root mean square), though studies of n-type and p-type layers differ by more than that among themselves. Within one study, the difference between two contacts was 1.00 eV off, which is worse than the 0.42 eV of predicting none. AlGaN₂, BN, most compounds and interface energies are unchecked. That comparison came before the search was made to favour stoichiometric faces, and a rerun of most of its cases was still worse than predicting none. The calculated gaps of GaN and AlN are 3.15 and 5.61 eV, against a measured 3.43 (Liu et al., MRS Proceedings) and 6.02 (Physical Review B 82, 075208, 2010). So these values are this method's, and aren't known to be a real contact's.", "properties": {}}, "notes": ["across this face the ordered alloy is a stack of pure planes, and each face is tried with only three of its four endings, so which parent compound's layer the contact meets, and a surplus of up to a plane, needn't be a preference", "on this polar face the barrier is rough, as the potential's slope in the semiconductor's middle is followed in a straight line to the face", "every interface is clean and at 0 K; the search lets the outer 3 to 4 Å of each crystal mix, which for a reactive metal can take up most or all of the contact, as that may be only 11 Å thick", "the search is short and can miss the lowest arrangement, and the barriers have no image lowering or band bending", "the k-mesh is shifted to leave out the zone's centre, so states at a band's very edge aren't sampled; a negative barrier means that the Fermi level lies in the band, and its size is rough", "VASP supplied the band edges' small steps from the k-mesh to the true extrema, and the spin–orbit shift", "the two mixed elements' chemical potentials differ as the energies of formation of AlN and GaN do, or as nearly as the contact allows", "in choosing the cells, any more or less N than a stoichiometric face has was priced at whichever end of the semiconductor's range of chemical potentials favours it least", "AlGaN₂ is an ordered crystal, which stands for the alloy with equal parts", "the search could add or remove outer atoms, so the element that meets the contact needn't be the one that usually ends this face"], "electron_barrier_eV": 1.87, "hole_barrier_eV": 2.31, "hse06_band_gap_eV": 4.18, "interface_energy_J_per_m2": 0.79, "interface_energy_with_no_reservoir_J_per_m2": 1.6, "values_are": "means over the cells", "cells_without_a_result": 0, "barrier_standard_error_eV": 0.19, "barrier_standard_error_is": "from the 0.27 eV by which such a contact's cells usually scatter", "chemical_potentials_against_the_elements_eV": {"Al": -2.31, "Ga": -0.35, "N": -0.94, "Sc": -1.04}, "cells": [{"contact_face": "(111)", "contact_strains_percent": [-5.4, -5.4], "area_angstrom2": 25.7, "formula": "Al14Ga25N27Sc7", "electron_barrier_eV": 2.02, "hole_barrier_eV": 2.16, "interface_energy_J_per_m2": 0.48, "rough_electron_barrier_at_the_opposite_face_eV": 1.1, "k_mesh": [6, 6, 1], "largest_force_eV_per_angstrom": 0.086, "relaxation_settled": true, "thickest_mixed_layer_angstrom": 0.0, "contact_atoms": 20, "contact_atoms_over_3.6_angstrom_from_the_semiconductors": 13, "structure_from_the_learned_potential": {"lattice_angstrom": [[4.718, 2.724, 0.0], [-4.718, 2.724, 0.0], [-3.088, 0.311, 35.602]], "species": ["Ga", "Ga", "Ga", "Sc", "Sc", "N", "N", "N", "Al", "Al", "Ga", "Ga", "N", "N", "N", "Ga", "Al", "Al", "Al", "N", "N", "N", "Ga", "Ga", "Ga", "N", "N", "N", "Al", "Al", "Al", "N", "N", "N", "Ga", "Ga", "Ga", "N", "N", "N", "Al", "Al", "Al", "N", "N", "N", "Ga", "Ga", "Ga", "N", "N", "N", "Al", "Al", "Al", "N", "N", "N", "Ga", "Sc", "Sc", "Sc", "Ga", "Ga", "Ga", "Ga", "Sc", "Ga", "Ga", "Ga", "Sc", "Ga", "Ga"], "cartesian_positions_angstrom": [[-1.58, 3.282, -13.397], [0.772, 1.942, -12.986], [0.788, 4.7, -12.974], [3.123, 3.278, -13.236], [-1.569, 2.764, -10.679], [3.147, 3.528, -9.995], [-3.226, 3.688, -9.865], [0.086, 3.686, -9.868], [4.753, 2.723, -10.459], [1.545, 2.722, -10.465], [-3.151, 3.636, -7.906], [0.008, 3.636, -7.907], [4.711, 2.728, -7.277], [1.581, 2.728, -7.276], [-1.572, 2.714, -7.301], [3.146, 3.622, -7.943], [-1.571, 2.719, -5.378], [-0.002, 0.0, -5.37], [1.577, 2.725, -5.37], [-3.144, 3.629, -4.823], [-1.572, 0.908, -4.815], [-0.001, 3.629, -4.823], [-3.145, 3.632, -2.846], [-1.573, 0.908, -2.846], [0.0, 3.632, -2.846], [-1.573, 2.724, -2.178], [0.0, 0.0, -2.178], [1.573, 2.724, -2.178], [-1.573, 2.724, -0.286], [0.0, 0.0, -0.286], [1.573, 2.724, -0.286], [-3.145, 3.632, 0.286], [-1.573, 0.908, 0.286], [0.0, 3.632, 0.286], [-3.145, 3.632, 2.252], [-1.573, 0.908, 2.252], [0.0, 3.632, 2.252], [-1.573, 2.724, 2.919], [0.0, 0.0, 2.919], [1.573, 2.724, 2.919], [-1.569, 2.726, 4.808], [0.002, -0.002, 4.808], [1.571, 2.726, 4.808], [-3.145, 3.632, 5.386], [-1.572, 0.908, 5.385], [-0.0, 3.632, 5.404], [-1.572, 0.909, 7.334], [1.573, 0.909, 7.334], [0.0, 3.633, 7.368], [-0.0, 0.018, 8.024], [1.588, 2.717, 8.023], [-1.588, 2.716, 8.023], [-0.0, 0.027, 9.902], [1.597, 2.714, 9.901], [-1.592, 2.712, 9.901], [0.001, 3.633, 10.344], [1.574, 0.909, 10.574], [-1.572, 0.91, 10.579], [0.002, 3.634, 12.272], [1.565, 0.908, 12.699], [3.141, 3.631, 12.715], [-0.009, 3.633, 14.895], [-0.009, 0.91, 15.17], [-2.365, 2.274, 15.156], [2.351, 2.27, 15.152], [3.94, 2.261, 17.464], [1.57, 0.912, 17.657], [1.583, 3.634, 17.429], [-0.774, 2.302, 17.477], [0.785, 2.28, 19.996], [3.131, 3.641, 19.865], [-1.632, 3.637, 20.083], [-3.95, 2.242, 19.984]]}, "structure_relaxed_in_r2scan": {"lattice_angstrom": [[4.718, 2.724, 0.0], [-4.718, 2.724, 0.0], [-3.006, 0.211, 35.561]], "species": ["Ga", "Ga", "Ga", "Sc", "Sc", "N", "N", "N", "Al", "Al", "Ga", "Ga", "N", "N", "N", "Ga", "Al", "Al", "Al", "N", "N", "N", "Ga", "Ga", "Ga", "N", "N", "N", "Al", "Al", "Al", "N", "N", "N", "Ga", "Ga", "Ga", "N", "N", "N", "Al", "Al", "Al", "N", "N", "N", "Ga", "Ga", "Ga", "N", "N", "N", "Al", "Al", "Al", "N", "N", "N", "Ga", "Sc", "Sc", "Sc", "Ga", "Ga", "Ga", "Ga", "Sc", "Ga", "Ga", "Ga", "Sc", "Ga", "Ga"], "cartesian_positions_angstrom": [[-1.558, 3.399, -13.418], [0.732, 2.046, -12.997], [0.793, 4.826, -12.991], [3.097, 3.386, -13.34], [-1.577, 2.76, -10.683], [3.145, 3.528, -9.967], [-3.224, 3.688, -9.853], [0.084, 3.686, -9.866], [4.752, 2.722, -10.473], [1.543, 2.718, -10.488], [-3.152, 3.634, -7.914], [0.01, 3.633, -7.922], [4.71, 2.724, -7.27], [1.582, 2.726, -7.268], [-1.57, 2.709, -7.3], [3.145, 3.615, -7.958], [-1.571, 2.717, -5.388], [-0.003, -0.001, -5.375], [1.577, 2.724, -5.374], [-3.143, 3.628, -4.817], [-1.572, 0.908, -4.809], [-0.001, 3.628, -4.816], [-3.145, 3.632, -2.846], [-1.573, 0.908, -2.846], [0.0, 3.632, -2.846], [-1.573, 2.724, -2.178], [0.0, 0.0, -2.178], [1.573, 2.724, -2.178], [-1.573, 2.724, -0.286], [0.0, 0.0, -0.286], [1.573, 2.724, -0.286], [-3.145, 3.632, 0.286], [-1.573, 0.908, 0.286], [0.0, 3.632, 0.286], [-3.145, 3.632, 2.252], [-1.573, 0.908, 2.252], [0.0, 3.632, 2.252], [-1.573, 2.724, 2.919], [0.0, 0.0, 2.919], [1.573, 2.724, 2.919], [-1.573, 2.725, 4.816], [-0.003, -0.003, 4.816], [1.567, 2.725, 4.816], [-3.149, 3.632, 5.379], [-1.576, 0.908, 5.379], [-0.003, 3.632, 5.398], [-1.579, 0.907, 7.338], [1.566, 0.908, 7.338], [-0.007, 3.631, 7.377], [-0.007, 0.016, 8.009], [1.581, 2.715, 8.009], [-1.594, 2.715, 8.009], [-0.01, 0.025, 9.907], [1.585, 2.713, 9.907], [-1.603, 2.711, 9.907], [-0.009, 3.633, 10.326], [1.563, 0.908, 10.551], [-1.582, 0.907, 10.552], [-0.032, 3.611, 12.258], [1.587, 0.917, 12.67], [3.12, 3.642, 12.678], [0.025, 3.644, 14.841], [-0.01, 0.922, 15.12], [-2.342, 2.279, 15.112], [2.378, 2.276, 15.104], [3.962, 2.266, 17.415], [1.599, 0.922, 17.593], [1.634, 3.644, 17.365], [-0.753, 2.311, 17.423], [0.782, 2.308, 19.855], [3.143, 3.659, 19.87], [-1.641, 3.649, 20.014], [-3.949, 2.253, 19.858]]}}, {"contact_face": "(110)", "contact_strains_percent": [3.0, -5.4], "area_angstrom2": 68.5, "formula": "Al32Ga68N68Sc16", "electron_barrier_eV": 1.72, "hole_barrier_eV": 2.46, "interface_energy_J_per_m2": 1.1, "rough_electron_barrier_at_the_opposite_face_eV": 1.63, "k_mesh": [6, 2, 1], "largest_force_eV_per_angstrom": 0.02, "relaxation_settled": true, "thickest_mixed_layer_angstrom": 1.3, "contact_atoms": 52, "contact_atoms_over_3.6_angstrom_from_the_semiconductors": 30, "structure_from_the_learned_potential": {"lattice_angstrom": [[4.718, 2.724, 0.0], [-6.291, 10.896, 0.0], [0.834, -5.138, 34.698]], "species": ["Sc", "Ga", "Sc", "Ga", "Ga", "Sc", "Ga", "Ga", "Ga", "Ga", "Ga", "Ga", "Ga", "N", "Sc", "N", "Sc", "N", "Sc", "N", "N", "Ga", "Ga", "Ga", "Ga", "N", "N", "N", "Ga", "N", "N", "N", "Ga", "Ga", "Ga", "Al", "Al", "Al", "Al", "Al", "Al", "Al", "Al", "N", "N", "N", "N", "N", "N", "N", "N", "Ga", "Ga", "Ga", "Ga", "Ga", "Ga", "Ga", "Ga", "N", "N", "N", "N", "N", "N", "N", "N", "Al", "Al", "Al", "Al", "Al", "Al", "Al", "Al", "N", "N", "N", "N", "N", "N", "N", "N", "Ga", "Ga", "Ga", "Ga", "Ga", "Ga", "Ga", "Ga", "N", "N", "N", "N", "N", "N", "N", "N", "Al", "Al", "Al", "Al", "Al", "Al", "Al", "Al", "N", "N", "N", "N", "N", "N", "N", "N", "Ga", "Ga", "Ga", "Ga", "Ga", "Ga", "Ga", "Ga", "N", "N", "N", "N", "N", "N", "N", "N", "Al", "Al", "Al", "Al", "Al", "Al", "Al", "Al", "N", "N", "N", "N", "N", "N", "N", "N", "Sc", "Sc", "Ga", "Ga", "Sc", "Sc", "Ga", "N", "Ga", "Ga", "Ga", "Ga", "Ga", "Sc", "Ga", "Ga", "Ga", "Sc", "Sc", "Ga", "Ga", "Ga", "Ga", "Ga", "Ga", "Ga", "Ga", "Ga", "Sc", "Sc", "Sc", "Ga", "Ga", "Ga", "Ga", "Ga", "Ga"], "cartesian_positions_angstrom": [[-3.851, 8.802, -13.28], [2.621, 2.886, -13.137], [0.215, 1.644, -13.032], [0.633, 6.674, -13.084], [-1.456, 10.098, -12.979], [-1.583, 5.101, -12.944], [0.911, 9.012, -11.846], [-1.079, 12.894, -11.689], [2.557, 5.179, -11.5], [0.031, 3.853, -10.878], [-3.173, 10.381, -10.993], [0.036, 1.381, -10.132], [-1.978, 7.56, -10.297], [-2.116, 11.858, -10.027], [2.593, 2.367, -10.428], [-0.109, 8.626, -9.992], [0.422, 6.585, -10.325], [-3.198, 8.922, -9.744], [-0.287, 10.732, -10.15], [0.025, 5.474, -7.331], [1.632, 2.778, -7.32], [-1.587, 6.348, -8.019], [3.242, 3.697, -7.938], [-3.162, 9.08, -7.843], [0.072, 3.679, -8.087], [-0.107, 10.837, -7.436], [-1.458, 2.76, -7.256], [-3.119, 5.436, -7.273], [1.498, 0.93, -7.972], [-1.603, 8.142, -7.226], [-3.236, 10.901, -7.265], [0.007, -0.025, -7.206], [1.687, 6.328, -7.885], [-0.015, 8.929, -7.928], [-1.732, 11.847, -7.922], [-0.042, 10.871, -5.426], [-3.179, 10.897, -5.363], [1.585, 8.171, -5.362], [-1.584, 8.155, -5.352], [3.19, 5.462, -5.357], [0.014, 5.455, -5.393], [0.003, -0.005, -5.333], [1.594, 2.747, -5.393], [-1.587, 11.783, -4.824], [-4.725, 11.825, -4.81], [-0.004, 9.074, -4.831], [-3.184, 9.063, -4.848], [1.588, 6.354, -4.827], [-1.563, 6.346, -4.808], [3.157, 3.642, -4.808], [0.029, 3.65, -4.817], [-1.573, 11.804, -2.846], [-4.718, 11.804, -2.846], [0.0, 9.08, -2.846], [-3.145, 9.08, -2.846], [1.573, 6.356, -2.846], [-1.573, 6.356, -2.846], [3.145, 3.632, -2.846], [0.0, 3.632, -2.846], [0.0, 10.896, -2.178], [-3.145, 10.896, -2.178], [1.573, 8.172, -2.178], [-1.573, 8.172, -2.178], [3.145, 5.448, -2.178], [0.0, 5.448, -2.178], [0.0, 0.0, -2.178], [1.573, 2.724, -2.178], [0.0, 10.896, -0.286], [-3.145, 10.896, -0.286], [1.573, 8.172, -0.286], [-1.573, 8.172, -0.286], [3.145, 5.448, -0.286], [0.0, 5.448, -0.286], [0.0, 0.0, -0.286], [1.573, 2.724, -0.286], [-1.573, 11.804, 0.286], [-4.718, 11.804, 0.286], [0.0, 9.08, 0.286], [-3.145, 9.08, 0.286], [1.573, 6.356, 0.286], [-1.573, 6.356, 0.286], [3.145, 3.632, 0.286], [0.0, 3.632, 0.286], [-1.573, 11.804, 2.252], [-4.718, 11.804, 2.252], [0.0, 9.08, 2.252], [-3.145, 9.08, 2.252], [1.573, 6.356, 2.252], [-1.573, 6.356, 2.252], [3.145, 3.632, 2.252], [0.0, 3.632, 2.252], [0.0, 10.896, 2.919], [-3.145, 10.896, 2.919], [1.573, 8.172, 2.919], [-1.573, 8.172, 2.919], [3.145, 5.448, 2.919], [0.0, 5.448, 2.919], [0.0, 0.0, 2.919], [1.573, 2.724, 2.919], [-0.004, 10.898, 4.813], [-3.146, 10.896, 4.811], [1.574, 8.176, 4.805], [-1.574, 8.173, 4.803], [3.152, 5.446, 4.802], [0.003, 5.453, 4.798], [-0.0, -0.003, 4.811], [1.578, 2.72, 4.806], [-1.579, 11.805, 5.408], [-4.722, 11.802, 5.402], [-0.004, 9.077, 5.389], [-3.145, 9.079, 5.393], [1.58, 6.355, 5.377], [-1.569, 6.355, 5.39], [3.145, 3.632, 5.399], [0.006, 3.637, 5.381], [1.594, 6.363, 7.314], [0.023, 3.655, 7.318], [-3.146, 9.074, 7.346], [-0.018, 9.073, 7.34], [-1.565, 6.362, 7.34], [-4.734, 11.789, 7.359], [3.149, 3.633, 7.352], [-1.592, 11.804, 7.375], [-0.001, 10.888, 8.004], [1.573, 8.167, 7.989], [-1.54, 2.749, 8.0], [1.561, 2.724, 8.026], [0.032, 5.468, 8.018], [-3.17, 10.881, 8.051], [-1.583, 8.16, 8.046], [4.698, 2.73, 8.062], [1.566, 8.18, 9.846], [0.01, 10.88, 9.871], [-1.477, 2.763, 9.853], [1.559, 2.706, 9.889], [0.044, 5.54, 9.884], [-3.181, 10.857, 9.938], [-1.59, 8.098, 9.945], [4.659, 2.745, 9.96], [-1.584, 11.781, 10.414], [-0.005, 9.039, 10.437], [3.065, 3.714, 10.507], [-1.579, 6.269, 10.525], [1.536, 0.916, 10.565], [-3.15, 9.037, 10.584], [1.681, 6.364, 10.589], [0.031, 3.759, 10.636], [1.75, 4.433, 12.09], [-1.711, 4.635, 12.097], [-1.367, 11.557, 12.335], [-0.081, 9.276, 12.396], [1.489, 0.98, 12.686], [-2.98, 8.826, 12.73], [3.607, 2.611, 13.341], [2.544, 5.784, 13.387], [-0.652, 7.47, 14.081], [-0.364, 2.592, 14.033], [-2.997, 6.29, 14.201], [-5.005, 9.791, 14.558], [-2.68, 11.118, 14.572], [1.84, 6.324, 15.222], [-0.606, 5.12, 15.522], [-2.683, 8.52, 15.676], [1.525, 1.467, 15.815], [-0.427, 10.044, 15.944], [3.898, 2.796, 16.046], [-2.854, 6.073, 17.124], [-4.934, 9.804, 17.376], [-0.774, 2.667, 17.117], [-0.469, 7.442, 17.09], [-2.61, 11.183, 17.391], [1.576, 4.0, 17.114], [-0.401, 10.062, 18.746], [3.861, 2.784, 18.801], [1.74, 6.417, 18.497], [-2.712, 8.621, 18.637], [1.458, 1.462, 18.704], [-0.635, 5.077, 18.736], [-0.605, 7.544, 20.259], [-2.713, 11.154, 20.255], [1.697, 3.919, 20.03], [-2.958, 6.186, 20.135], [-4.988, 9.774, 20.168], [-0.694, 2.561, 20.262]]}, "structure_relaxed_in_r2scan": {"lattice_angstrom": [[4.718, 2.724, 0.0], [-6.291, 10.896, 0.0], [0.797, -5.172, 34.696]], "species": ["Sc", "Ga", "Sc", "Ga", "Ga", "Sc", "Ga", "Ga", "Ga", "Ga", "Ga", "Ga", "Ga", "N", "Sc", "N", "Sc", "N", "Sc", "N", "N", "Ga", "Ga", "Ga", "Ga", "N", "N", "N", "Ga", "N", "N", "N", "Ga", "Ga", "Ga", "Al", "Al", "Al", "Al", "Al", "Al", "Al", "Al", "N", "N", "N", "N", "N", "N", "N", "N", "Ga", "Ga", "Ga", "Ga", "Ga", "Ga", "Ga", "Ga", "N", "N", "N", "N", "N", "N", "N", "N", "Al", "Al", "Al", "Al", "Al", "Al", "Al", "Al", "N", "N", "N", "N", "N", "N", "N", "N", "Ga", "Ga", "Ga", "Ga", "Ga", "Ga", "Ga", "Ga", "N", "N", "N", "N", "N", "N", "N", "N", "Al", "Al", "Al", "Al", "Al", "Al", "Al", "Al", "N", "N", "N", "N", "N", "N", "N", "N", "Ga", "Ga", "Ga", "Ga", "Ga", "Ga", "Ga", "Ga", "N", "N", "N", "N", "N", "N", "N", "N", "Al", "Al", "Al", "Al", "Al", "Al", "Al", "Al", "N", "N", "N", "N", "N", "N", "N", "N", "Sc", "Sc", "Ga", "Ga", "Sc", "Sc", "Ga", "N", "Ga", "Ga", "Ga", "Ga", "Ga", "Sc", "Ga", "Ga", "Ga", "Sc", "Sc", "Ga", "Ga", "Ga", "Ga", "Ga", "Ga", "Ga", "Ga", "Ga", "Sc", "Sc", "Sc", "Ga", "Ga", "Ga", "Ga", "Ga", "Ga"], "cartesian_positions_angstrom": [[-3.868, 8.823, -13.234], [2.551, 2.961, -13.096], [0.198, 1.659, -13.014], [0.648, 6.641, -13.037], [-1.462, 10.128, -12.941], [-1.622, 5.196, -12.907], [0.797, 8.959, -11.826], [-1.08, 12.938, -11.572], [2.491, 5.199, -11.499], [-0.019, 3.842, -10.838], [-3.148, 10.346, -10.964], [-0.009, 1.383, -10.1], [-2.049, 7.444, -10.355], [-2.137, 11.848, -10.004], [2.548, 2.38, -10.376], [-0.11, 8.601, -9.976], [0.367, 6.531, -10.247], [-3.188, 8.87, -9.742], [-0.299, 10.716, -10.118], [0.03, 5.495, -7.33], [1.633, 2.779, -7.322], [-1.602, 6.349, -8.002], [3.247, 3.705, -7.945], [-3.163, 9.066, -7.857], [0.058, 3.693, -8.081], [-0.119, 10.827, -7.44], [-1.453, 2.756, -7.235], [-3.119, 5.444, -7.237], [1.498, 0.924, -7.997], [-1.609, 8.148, -7.214], [-3.243, 10.886, -7.259], [0.012, -0.034, -7.202], [1.738, 6.346, -8.012], [-0.01, 8.897, -7.939], [-1.751, 11.846, -7.933], [-0.046, 10.864, -5.438], [-3.184, 10.895, -5.369], [1.589, 8.166, -5.364], [-1.586, 8.152, -5.352], [3.182, 5.466, -5.365], [0.02, 5.463, -5.415], [0.001, -0.003, -5.341], [1.592, 2.75, -5.404], [-1.589, 11.782, -4.814], [-4.726, 11.826, -4.799], [-0.007, 9.073, -4.814], [-3.188, 9.062, -4.833], [1.589, 6.355, -4.804], [-1.558, 6.347, -4.792], [3.157, 3.643, -4.796], [0.029, 3.654, -4.809], [-1.573, 11.804, -2.846], [-4.718, 11.804, -2.846], [0.0, 9.08, -2.846], [-3.145, 9.08, -2.846], [1.573, 6.356, -2.846], [-1.573, 6.356, -2.846], [3.145, 3.632, -2.846], [0.0, 3.632, -2.846], [0.0, 10.896, -2.178], [-3.145, 10.896, -2.178], [1.573, 8.172, -2.178], [-1.573, 8.172, -2.178], [3.145, 5.448, -2.178], [0.0, 5.448, -2.178], [0.0, 0.0, -2.178], [1.573, 2.724, -2.178], [0.0, 10.896, -0.286], [-3.145, 10.896, -0.286], [1.573, 8.172, -0.286], [-1.573, 8.172, -0.286], [3.145, 5.448, -0.286], [0.0, 5.448, -0.286], [0.0, 0.0, -0.286], [1.573, 2.724, -0.286], [-1.573, 11.804, 0.286], [-4.718, 11.804, 0.286], [0.0, 9.08, 0.286], [-3.145, 9.08, 0.286], [1.573, 6.356, 0.286], [-1.573, 6.356, 0.286], [3.145, 3.632, 0.286], [0.0, 3.632, 0.286], [-1.573, 11.804, 2.252], [-4.718, 11.804, 2.252], [0.0, 9.08, 2.252], [-3.145, 9.08, 2.252], [1.573, 6.356, 2.252], [-1.573, 6.356, 2.252], [3.145, 3.632, 2.252], [0.0, 3.632, 2.252], [0.0, 10.896, 2.919], [-3.145, 10.896, 2.919], [1.573, 8.172, 2.919], [-1.573, 8.172, 2.919], [3.145, 5.448, 2.919], [0.0, 5.448, 2.919], [0.0, 0.0, 2.919], [1.573, 2.724, 2.919], [-0.005, 10.897, 4.82], [-3.146, 10.896, 4.818], [1.575, 8.176, 4.81], [-1.573, 8.172, 4.809], [3.152, 5.445, 4.808], [0.004, 5.451, 4.804], [-0.001, -0.004, 4.818], [1.578, 2.721, 4.814], [-1.579, 11.806, 5.404], [-4.722, 11.802, 5.394], [-0.002, 9.077, 5.382], [-3.144, 9.079, 5.382], [1.581, 6.355, 5.368], [-1.566, 6.356, 5.382], [3.146, 3.632, 5.396], [0.007, 3.637, 5.375], [1.598, 6.361, 7.314], [0.024, 3.653, 7.325], [-3.144, 9.074, 7.344], [-0.014, 9.071, 7.346], [-1.56, 6.359, 7.344], [-4.735, 11.786, 7.362], [3.151, 3.631, 7.365], [-1.591, 11.805, 7.386], [0.003, 10.889, 7.984], [1.579, 8.164, 7.97], [-1.54, 2.748, 7.986], [1.563, 2.719, 8.01], [0.037, 5.466, 8.002], [-3.17, 10.878, 8.032], [-1.582, 8.159, 8.024], [4.703, 2.729, 8.055], [1.576, 8.177, 9.844], [0.014, 10.875, 9.868], [-1.487, 2.757, 9.858], [1.558, 2.71, 9.89], [0.056, 5.528, 9.891], [-3.181, 10.854, 9.94], [-1.586, 8.097, 9.942], [4.659, 2.742, 9.984], [-1.579, 11.772, 10.379], [0.003, 9.038, 10.39], [3.066, 3.708, 10.471], [-1.57, 6.269, 10.492], [1.544, 0.916, 10.558], [-3.149, 9.033, 10.563], [1.682, 6.369, 10.568], [0.031, 3.747, 10.599], [1.78, 4.387, 12.148], [-1.703, 4.616, 12.104], [-1.392, 11.514, 12.315], [-0.118, 9.281, 12.358], [1.528, 1.038, 12.69], [-2.984, 8.803, 12.706], [3.732, 2.626, 13.308], [2.569, 5.765, 13.376], [-0.63, 7.46, 14.055], [-0.268, 2.801, 13.994], [-3.03, 6.267, 14.177], [-5.024, 9.772, 14.526], [-2.706, 11.11, 14.559], [1.833, 6.287, 15.222], [-0.642, 5.134, 15.422], [-2.697, 8.501, 15.617], [1.447, 1.45, 15.767], [-0.462, 10.064, 15.993], [3.806, 2.807, 16.018], [-2.878, 6.059, 17.104], [-4.984, 9.842, 17.336], [-0.87, 2.629, 17.237], [-0.489, 7.428, 17.068], [-2.679, 11.201, 17.362], [1.417, 4.002, 17.018], [-0.476, 10.09, 18.771], [3.782, 2.813, 18.785], [1.692, 6.392, 18.497], [-2.768, 8.615, 18.612], [1.393, 1.475, 18.709], [-0.694, 5.084, 18.805], [-0.718, 7.507, 20.383], [-2.742, 11.187, 20.266], [1.665, 3.923, 20.045], [-3.065, 6.146, 20.083], [-5.051, 9.792, 20.16], [-0.72, 2.585, 20.294]]}}], "notes_on_the_results": {"notes": ["in cell 2 one or more of the contact's atoms have at least four N neighbours, as in their nitride, which the mixed layer's thickness can miss; the barrier is that of this reacted interface", "the search could add or remove atoms at the chemical potentials given, as if from a reservoir, and the interface energy includes what that gained; had the two crystals been their only source, with pure elements left over or the alloy's proportions shifted, the same cells would give 1.60 J/m², or less if those elements reacted in turn"]}, "run_times": ["structure search with the learned potential PET-MAD, 2 runs (73 to 184 atoms): 527 to 771 s each on 16 vCPUs (AMD EPYC, Intel Xeon).", "r²SCAN relaxation in our DFT code, 2 runs (73 to 184 atoms): 172 to 1,291 s each on 16 vCPUs (Intel Xeon).", "r²SCAN single point in our DFT code (73 atoms): 310 s on 16 vCPUs (Intel Xeon).", "r²SCAN single point in our DFT code (184 atoms): 340 s on 16 vCPUs (Intel Xeon)."]}